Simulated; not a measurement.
{"formula": "Y2Cu4GeSi3", "space_group": "P-4m2", "property": "electric field gradients and quadrupole couplings", "method": {"name": "r²SCAN", "program": "dft", "known_error": "In our tests on 74 crystals, 83 quadrupole couplings of various elements lay typically 10% from the measured ones, and within 25% four times in five, though small ones can be far off."}, "notes": ["The gradients are for atoms at rest. Vzz is the tensor's principal value of largest size. A coupling is the size of eQVzz/h, for the isotope's tabulated quadrupole moment Q (Stone, IAEA, INDC(NDS)-0833, 2021). A site's number counts its element's sites in the structure's order."], "caution": "Some of these results are doubtful; see the notes after them.", "structure": {"cell": {"a": 4.013, "c": 9.89}, "sites": [["Y", "2g", 0, 0.5, 0.2435], ["Cu", "1a", 0, 0, 0], ["Cu", "1b", 0.5, 0.5, 0], ["Cu", "2g", 0, 0.5, 0.6367], ["Ge", "1c", 0.5, 0.5, 0.5], ["Si", "1d", 0, 0, 0.5], ["Si", "2g", 0, 0.5, 0.8704]], "relaxed_in": "r²SCAN", "starting_structure": "a calculated one from the Alexandria database"}, "values": {"sites": {"Y": {"Vzz_1e21_V_per_m2": 3.43, "asymmetry": 0.13}, "Cu1": {"Vzz_1e21_V_per_m2": -1.11, "asymmetry": 0.0, "Vzz_axis": "along c", "isotope": "63Cu", "quadrupole_coupling_size_MHz": 5.91, "highest_NQR_line_MHz": 2.95}, "Cu2": {"Vzz_1e21_V_per_m2": -1.07, "asymmetry": 0.0, "Vzz_axis": "along c", "isotope": "63Cu", "quadrupole_coupling_size_MHz": 5.7, "highest_NQR_line_MHz": 2.85}, "Cu3": {"Vzz_1e21_V_per_m2": -1.11, "asymmetry": 0.35, "Vzz_axis": "along c (towards a neighbouring Si)", "isotope": "63Cu", "quadrupole_coupling_size_MHz": 5.92, "highest_NQR_line_MHz": 3.02}, "Ge": {"Vzz_1e21_V_per_m2": -11.4, "asymmetry": 0.0, "isotope": "73Ge", "quadrupole_coupling_size_MHz": 54.2, "highest_NQR_line_MHz": 9.03}, "Si1": {"Vzz_1e21_V_per_m2": -4.35, "asymmetry": 0.0}, "Si2": {"Vzz_1e21_V_per_m2": 0.04}}}, "ground_state": {"method": "r²SCAN", "program": "dft", "energy_above_hull_meV_per_atom": 73, "magnetic_order": "none"}, "notes_on_the_results": {"notes": ["By Löwdin's projections, Cu1's d orbitals hold 9.68 electrons, and dxy + dx²−y² − (dxz + dyz)/2 − dz² is +0.02, with z along the axis of Vzz; Cu2's d orbitals hold 9.68 electrons, and dxy + dx²−y² − (dxz + dyz)/2 − dz² is +0.02, with z along the axis of Vzz; Cu3's d orbitals hold 9.67 electrons, and dxy + dx²−y² − (dxz + dyz)/2 − dz² is +0.01, with z along the axis of Vzz. These counts move charge from anions to cations, so they compare only between sites with like neighbours, and to about 0.03 electron. A positive imbalance makes Vzz more positive, but uneven p orbitals, which aren't counted, often outweigh it.", "At Y, Ge, Si1 and Si2, a coarser mesh of k-points may change the gradient by up to a quarter, or by 0.04 × 10²¹ V/m² where it is small.", "At Si2 the asymmetry comes out as 0.78. Only Vzz is given as a value, and it shows only that the gradient is near zero, since in a metal so small a one may be mostly the k-mesh's noise."]}, "run_times": {"this_property": ["r²SCAN single point with electric field gradients (10 atoms, 2,400 k-points): 26 s on 16 vCPUs (AMD EPYC).", "r²SCAN single point with electric field gradients (10 atoms, 1,152 k-points): 70 s on 4 vCPUs (AMD EPYC).", "r²SCAN single point (10 atoms, 588 k-points): 27 s on 4 vCPUs (AMD EPYC).", "Together these used 13 vCPU-minutes."]}}